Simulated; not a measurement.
{"formula": "NbPt", "space_group": "Pmma", "property": "magnetic ordering temperature, exchange couplings and magnons", "method": {"name": "r²SCAN linear response, with a classical Monte Carlo", "program": "The DFT code and UppASD 6.0.2"}, "notes": ["The spins are turned slightly, with all the electrons free to relax, and the energy is mapped on E = −Σ J e·e over pairs of unit vectors, so a positive J favours parallel spins.", "The response is on a k-mesh of 1,458 points, with 52 empty bands and a smearing of 0.1 eV.", "The model leaves out anisotropy, which can hold a collinear order against a small gain.", "The Curie–Weiss temperature is much rougher than an ordering temperature, and can have the wrong sign where couplings compete.", "A coupling's neighbours are the number of such pairs that an atom of its first site has, on average.", "The values leave out spin–orbit coupling.", "The remaining notes are on the crystal's structure and ground state.", "A real form can lie above another if it is made at high pressure or temperature. DFT can also misrank two forms, as r²SCAN puts rutile above anatase, and hcp Co above bcc."], "caution": "Some of these results are doubtful; see the notes after them.", "structure": {"cell": {"a": 4.644, "b": 2.781, "c": 5.036}, "sites": [["Nb", "2e", 0.25, 0, 0.1795], ["Pt", "2f", 0.25, 0.5, 0.6727]], "relaxed_in": "r²SCAN", "starting_structure": "a calculated one from the Materials Project"}, "values": {"curie_temperature_K": null, "mean_field_temperature_K": null, "curie_weiss_temperature_K": 88, "model_keeps_the_order": false, "magnon_bandwidth_meV": null, "mean_spins_with_what_they_induce_μB": {"Nb": 0.39}, "chief_couplings": [{"pair": "Nb–Nb", "distance_Å": 2.78, "neighbours": 2, "J_meV": -2.2}, {"pair": "Nb–Nb", "distance_Å": 2.94, "neighbours": 2, "J_meV": 13.9}, {"pair": "Nb–Nb", "distance_Å": 3.98, "neighbours": 2, "J_meV": -0.11}, {"pair": "Nb–Nb", "distance_Å": 4.05, "neighbours": 4, "J_meV": 0.9}, {"pair": "Nb–Nb", "distance_Å": 4.64, "neighbours": 2, "J_meV": -1.8}, {"pair": "Nb–Nb", "distance_Å": 4.85, "neighbours": 4, "J_meV": -0.32}, {"pair": "Nb–Nb", "distance_Å": 5.56, "neighbours": 2, "J_meV": 0.8}, {"pair": "Nb–Nb", "distance_Å": 7.2, "neighbours": 2, "J_meV": -0.9}]}, "ground_state": {"method": "r²SCAN", "program": "dft", "energy_above_hull_meV_per_atom": 20, "magnetic_order": "ferromagnetic", "kind_of_order_is_decided_in_this_method": false}, "notes_on_the_results": {"notes": ["No d or f shell in it has a moment of over 0.25 μB, so the model takes the atoms with the largest moments for its spins. Such moments needn't act as rigid spins, so its temperatures may be far off.", "In this calculation it is a metal.", "All of one atom's couplings add up to: Nb +22.7 meV. The model fades them out between 7 and 14 Å, and each sum is of the faded ones, though the chief couplings are given whole.", "Cooled in UppASD, the model ends in another collinear order, 2.4 meV per spin below this order. That gain is 17.5% of the cooled state's energy. In that state the Nb–Nb pairs at 2.78 Å that are parallel in this order have a mean cosine of −1.00, and the Nb–Nb pairs at 4.05 Å that are parallel in this order have a mean cosine of −1.00.", "In a classical Monte Carlo (UppASD) the cooled state orders at 44 K, against 106 K in mean field. Since that state isn't the collinear order that was calculated, neither of its temperatures is given as a value. Couplings from small turns may not hold so far from the calculated order, so they suggest only that turning some spins would lower it. Moments this small change their size as they turn, which the model leaves out, so the temperatures may be wrong by a factor of two or more.", "The remaining notes are on the crystal's structure and ground state.", "The crystal lies 20 meV per atom above another structure of this formula, one built by analogy with a form of VPt, in space group P4/mmm.", "The magnetic order is undecided, since the lowest states are too close to rank with confidence. DFT often gives a metal weak moments that the real one lacks, so this one's may not be real."]}, "run_times": {"this_property": ["r²SCAN single point (4 atoms, 224 k-points, spin-polarised, light settings): 8 s on 4 vCPUs (AMD EPYC).", "r²SCAN single point with exchange couplings (4 atoms, 1,458 k-points, spin-polarised): 9.3 min on 16 vCPUs (AMD EPYC).", "UppASD, classical Heisenberg Monte Carlo temperature scan with the model's ground state (2 spins and 356 couplings per cell, supercells of some thousands of spins): 38 s on 16 vCPUs (AMD EPYC).", "Together these used 2.7 vCPU-hours."]}}